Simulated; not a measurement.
{"formula": "Ba2Pd5Ge4", "space_group": "Cmce", "property": "surface energy and work function", "of": {"face": "(1 1 0)", "termination": "Pd, with Ge at 0.17 Å and Ba at 0.72 Å beneath it as cut"}, "method": {"name": "r²SCAN on a slab", "program": "dft", "known_error": "In our r²SCAN tests, work functions were 0.2 eV too low on average and up to 0.7 (37 faces of 16 crystals), and five elements' mean surface energies within 21% of measurement; compounds' are untested."}, "notes": ["The surface stress is rough: in our test on one face of a metal, it went from 0.8 to 1.9 N/m with the mesh and the thickness.", "The slab is bare and stoichiometric. A learned potential (PET-OMat) chose its cut and starting positions, from which r²SCAN relaxed it. A reconstruction may have been missed, and no other thickness was tried."], "caution": "The crystal's structure or ground state is in some doubt; see the notes after the results.", "structure": {"cell": {"a": 11.092, "b": 14.227, "c": 5.894}, "sites": [["Ba", "8f", 0, 0.1431, 0.4642], ["Pd", "4a", 0, 0, 0], ["Pd", "8e", 0.25, 0.0241, 0.25], ["Pd", "8e", 0.25, 0.2269, 0.25], ["Ge", "16g", 0.1695, 0.1238, 0.9403]], "relaxed_in": "r²SCAN", "starting_structure": "a measured one from the Crystallography Open Database", "slab": {"atoms": 44, "thickness_A": 17.5, "surface_cell": {"a": 5.89, "b": 9.02, "gamma": 90.0}}}, "values": {"surface_energy_J_per_m2": 0.93, "work_function_eV": 3.33, "tensile_surface_stress_averaged_over_directions_N_per_m": 1.7, "outer_atoms_move_out_from_slab_middle_A": {"Pd": -0.48}}, "ground_state": {"method": "r²SCAN", "program": "dft", "energy_above_hull_meV_per_atom": 0, "magnetic_order": "none"}, "notes_on_the_results": {"notes": ["The cut breaks 15.0 Ba–Ge (3.39 to 3.81 Å), 11.3 Ba–Pd (3.27 to 3.73 Å), 11.3 Pd–Ge (2.55 to 2.60 Å), 7.5 Pd–Pd (3.03 to 3.16 Å) and 3.8 Ba–Ba (4.24 Å) bonds per nm², for the two new faces together.", "The remaining notes are on the crystal's structure and ground state.", "Learned potentials relaxed some other structures of this formula and put them higher, and DFT didn't calculate them, so one may still be lower."]}, "run_times": {"this_property": ["The learned potential PET-OMat, first guess at the structure, which DFT may not use (22 atoms): 9 s on 4 vCPUs (AMD EPYC).", "The learned potential PET-OMat, screening and relaxations of candidate slabs, 4 runs (at most 112 atoms): from 49 s (1 face) to 5.4 min (12 faces) on 16 vCPUs (AMD EPYC), summing to 9.2 min.", "r²SCAN relaxation in a fixed cell, 3 runs (cell with vacuum, 5 steps): from 97 s (44 atoms, 28 k-points) to 2.4 min (66 atoms, 16 k-points) on 16 vCPUs, summing to 6.0 min.", "r²SCAN single point, 5 runs: from 63 s (22 atoms, 500 k-points) to 3.2 min (44 atoms, 60 k-points, cell with vacuum) on 16 vCPUs (Intel Xeon), summing to 11 min.", "r²SCAN single point (22 atoms, 540 k-points): 3.5 min on 4 vCPUs (AMD EPYC 9R45).", "Together these used 7.3 vCPU-hours.", "These runs were for 3 cuts of its faces together."]}}